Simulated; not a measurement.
{"formula": "BaPb2Cl6", "space_group": "P-31m", "property": "spin–orbit splittings at the band edges", "method": {"name": "r²SCAN with spin–orbit coupling", "program": "dft", "known_error": "In our tests on 11 semiconductors with no atom heavier than tellurium, r²SCAN's split-off energies were typically 5% under the measured ones (in Carrier and Wei, arXiv:cond-mat/0403409), while its gaps are usually too narrow, and its spin splittings have had only one test against measurement (Sakano et al., arXiv:1205.3005)."}, "notes": ["The bands, and so the gap, were made self-consistent with spin–orbit coupling, with no atom moved.", "The crystal has an inversion, which with time reversal keeps every level twofold, so no band's spins are split.", "The ground state's gap with the coupling is from another run, whose band edges were sought in another way.", "The remaining notes are on the crystal's structure and ground state.", "Without spin–orbit coupling, the gap in r²SCAN+rVV10 of a halide of Tl or Pb is typically about 10% too narrow.", "With spin–orbit coupling a gap in r²SCAN+rVV10 is usually too narrow, so it needn't be nearer the real one than the gap without."], "values": {"r²SCAN_gap_without_the_coupling_eV": 4.05, "r²SCAN_gap_with_the_coupling_eV": 3.39, "valence_top_at": "A", "conduction_bottom_at": "A", "valence_spin_splitting_meV": 0, "valence_spin_splitting_coefficient_α_eV_Å": 0, "conduction_spin_splitting_meV": 0, "conduction_spin_splitting_coefficient_α_eV_Å": 0}, "structure": {"cell": {"a": 7.39, "c": 6.478}, "sites": [["Ba", "1a", 0, 0, 0], ["Pb", "2d", "1/3", "2/3", 0.5], ["Cl", "6k", 0.3505, 0, 0.2532]], "relaxed_in": "r²SCAN+rVV10", "starting_structure": "a calculated one from the Alexandria database"}, "ground_state": {"method": "r²SCAN+rVV10", "program": "dft", "energy_above_hull_meV_per_atom": 102, "magnetic_order": "none"}, "notes_on_the_results": {"notes": ["Without the coupling, neither edge is a threefold level that lies clear of the other bands, so no split-off energy is given."]}, "run_times": {"this_property": ["r²SCAN single point, 2 runs (9 atoms): 4 s (36 k-points) and 11 s (150 k-points) on 4 vCPUs (Intel Xeon).", "r²SCAN single point with band energies, 3 runs (9 atoms, 36 k-points): from 7 s (bands at 11 k-points) to 11 s (bands at 48 k-points) on 4 vCPUs (Intel Xeon), summing to 26 s.", "r²SCAN+SOC single point with band energies (9 atoms, 36 k-points, with a search for the band edges over many further k-points): 8 s on 16 vCPUs (Intel Xeon).", "Together these used 4.9 vCPU-minutes."]}}